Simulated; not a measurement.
{"material": "amorphous SiO₂/largely crystalline HfO₂ with an oxide layer of Pb", "family": "dipole layers between amorphous silica and largely crystalline hafnia", "design": {"dopant": "Pb", "codopant": null, "share": 50}, "added_cations_1e14_per_cm2": {"Pb": 7.26}, "method": "Learned potentials made this structure. NEP89 quenched the two films, and PET-MAD relaxed them, and then, with every mass set to 25 u, melted the middle of the stack at 5000 K, held it at 3200 K for 4.5 ps, cooled it to 1400 K in 9 ps and then to 100 K, and relaxed it. r²SCAN in our DFT code at 500 eV (PAW, Γ point, dipole correction) then relaxed it for up to 12 steps, towards 0.12 eV/Å. Atoms tagged 0 stayed where the potentials put them, and those tagged 2 moved as one body. The undoped stacks' and crystalline oxides' values were calculated beforehand in our DFT code, with the same PAW files. A threshold shift is the vacuum step of a blank, which is the same stack with a layer of HfO₂, less this stack's.", "check_against_measurements": {"summary": "This method missed its check against measured shifts twice. At first, against the stack with no layer, only three of La, Al, Y, Mg and Sc had the right sign, where four were asked. The blank was brought in after that, and Ti, Ta, Sr and three lanthanides were tried, the last with Y standing in for them in the melt. Differences between layers were then 0.32 V off (root mean square), where 0.25 was allowed and predicting no change gives 0.44. Against the blank, ten of the 11 shifts were too negative, and two of the three measured as positive weren't reproduced. The most negative shift was about twice the largest reported for it, and for the four new elements with negative measured shifts, differences were no better than predicting none. So the check supports a large change's direction, and not its size. Most measured doses are unknown, and two values are inferred from abstracts. The other elements, and the gap, thickness and energy, are unchecked.", "properties": {"threshold shift": {"bar": "missed, with differences between layers 0.32 V off, where 0.25 was allowed and predicting no change gives 0.44, and two of three measured positive shifts not reproduced", "least_change_taken_as_resolved": "0.75 V"}}}, "limits": "There is no silicon channel, gate metal or fixed charge, and the layer was put at the interface by hand. The potentials have no explicit long-range electrostatics. PET-MAD's energies favour large dipoles more than r²SCAN's do, so it probably exaggerates differences between layers. The slab's free faces can set its gap. The melt's height is fixed by an assumed volume for each oxide, which the added thickness mostly repeats.", "zero_of_the_shifts": "The blank only adds HfO₂ to HfO₂, which should shift nothing, yet its vacuum step lies 0.26 ± 0.05 V from that of the stack with no layer, for an unknown cause. So the zero of these shifts is unsure by about that much, and those from the blank were mostly more negative than the measured ones.", "cells": 128, "threshold_shift_V": {"mean": -0.876, "standard_error": 0.071}, "added_thickness_angstrom": {"mean": 3.101, "standard_error": 0.03}, "slab_gap_r2SCAN_plus_HSE06_opening_eV": {"mean": 3.81, "standard_error": 0.048}, "energy_per_cation_from_crystalline_oxide_eV": {"mean": -0.447, "standard_error": 0.033}, "single_cells_shifts_V": [-0.66, -0.93, -0.3, -1.36, -1.89, -3.05, -1.26, -0.98, 1.0, -1.32, -0.57, -1.53, -1.32, -1.96, -1.33, -0.94, -3.41, -2.52, -0.19, 0.59, -0.85, -0.92, -0.55, -1.35, -1.62, -1.16, -0.76, -0.61, 0.27, -1.63, -0.75, -1.07, -1.62, -1.57, 0.18, -0.99, 0.17, -0.4, -0.05, -0.55, 0.82, -0.47, -0.58, -2.06, -0.92, -0.56, 1.33, -0.03, -0.42, 0.1, 0.48, -1.52, -0.93, -0.05, -0.38, -0.95, -0.99, -1.61, -0.68, -2.81, -0.68, -1.46, -1.01, -1.39, -1.2, -0.07, -0.73, -0.98, -0.98, -1.45, -0.92, -1.11, -1.94, -0.29, -0.67, -2.12, -1.47, -1.65, -0.84, -0.75, -0.8, -0.81, -0.9, -1.71, -0.22, -0.07, -2.46, -0.3, -0.92, -2.02, -0.33, -0.06, -0.79, -0.4, -0.53, 0.64, -2.18, -0.57, -0.63, -2.24, -0.49, -1.62, -0.28, -0.32, -0.45, -0.35, -1.55, -0.01, -0.23, -0.89, -1.25, -1.39, -0.71, -1.62, -0.34, -0.06, -1.86, -0.94, -0.77, -0.28, -1.42, -0.44, 0.29, -1.1, -1.72, -0.7, -1.17, 0.59], "report": "Means over 128 cells, each ± its standard error. Learned potentials melted, quenched and relaxed them, and r²SCAN relaxed their middles further.\nThreshold shift from the blank: −0.88 ± 0.07 V. Single cells scatter by 0.80 V, with quartiles of −1.39, −0.84 and −0.37 V.\nThat is a dipole of −0.32 ± 0.03 D for each added cation, counted positive where the hafnia's side is positive.\nFrom the stack with no layer, the shift would be −0.61 ± 0.08 V. The check against measurements didn't settle which zero is better.\nFormal ionic charges on the same atoms, with no electronic screening, would give −5.44 ± 0.44 V from the blank.\nIn 4 of the cells, HSE06 at fixed atoms moves the shift by −0.06 ± 0.02 V. That isn't included.\nNo measured shift was compared for Pb.\nPb: effective coordination number 3.4, with Pb–O bonds of 2.34 Å. Of its oxygens, 39% also bind Si and 66% Hf. Its depths have a standard deviation of 2.2 Å.\nAgainst the stack with no layer, Si–O–Si bridges change by −0.4 ± 0.2 a cell, and oxygens on just one Si by +1.0 ± 0.4. Against the blank, whose HfO₂ itself opens about two bridges, they change by +1.6 ± 0.2 and −3.1 ± 0.4.\nThickness added to the stack with no layer: +3.10 ± 0.03 Å. The melt was held 3.08 Å taller, by an assumed 42.5 Å³ for each added cation with its oxygen, so this thickness mostly repeats an input.\nGap of the whole slab: 3.81 ± 0.05 eV, against 5.09 in the blank. It is r²SCAN's mean of 3.13 eV, plus the 0.68 eV that HSE06 adds in 4 of the cells.\nIn r²SCAN the highest filled state lies 78% on O, 18% on Pb, with 16% in the two unmelted outer layers. In r²SCAN the lowest empty state lies 55% on Pb, 39% on O, 5% on Hf, with 4% in the two unmelted outer layers. A state's shares are as our DFT code divides it among the atoms, and another division would give other shares.\nEnergy to take in a cation from PbO (space group 129, relaxed in r²SCAN in VASP): −0.45 ± 0.03 eV. It includes what the fast quench leaves in the glass.\nr²SCAN's root mean square force on the melted atoms was 0.21 eV/Å before it relaxed them. The largest force left in a cell has a median of 0.11 eV/Å, and is at most 1.13.", "run_times": ["melt and quench of 2 cells with the learned potential PET-MAD, 64 runs (160 atoms): 1,930 to 5,071 s each on 4 vCPUs (AMD EPYC, Intel Xeon).", "r²SCAN relaxation in our DFT code, 128 runs (160 atoms): 90 to 915 s each on 16 vCPUs (AMD EPYC, Intel Xeon).", "HSE06 single point in our DFT code, 4 runs (160 atoms): 415 to 471 s each on 16 vCPUs (AMD EPYC)."]}